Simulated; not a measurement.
{"material": "Ta₃Sn on AlN(0001)", "family": "contacts to nitride semiconductors", "design": {"semiconductor": "AlN", "face": "(0001)", "contact": "Ta3Sn"}, "name": "Ta₃Sn on AlN(0001)", "semiconductor": "AlN", "semiconductor_face": "(0001)", "contact": "Ta3Sn", "contact_structure": "relaxed from COD 4123983", "contact_space_group": "Pm-3n", "spin": "none, so any magnetic order is left out", "terminating_element": null, "segregated_element": null, "method": "Periodic cells of alternating semiconductor and contact, each with two interfaces and its own orientation of the contact, which takes the strain. The learned potential PET-MAD chose each cell's endings and arrangement. Our DFT code then relaxed all but the semiconductor's middle in r²SCAN (PAW, 480 eV). A barrier joins r²SCAN's Fermi level to the bulk's HSE06 band edges through the electrostatic potential in that middle, with spin–orbit coupling in the valence edge. It is the named face's, and the interface energy is the mean of that face's and the opposite one's. The interface energy is against the bulk semiconductor and the strained contact, whose strain energy is the learned potential's, at the chemical potentials given, which are in the middle of any range that is left free, and against the pure element for any added atoms. That with no reservoir has each cell at the potentials that favour it least, of those that the two crystals allow. A relaxation has settled once its forces are under 0.12 eV/Å and the next step promises under 0.03 eV, or once they are under 0.35 eV/Å and two steps have gained under 0.03 eV.", "check_against_measurements": {"summary": "This method failed its comparison with measurements on such contacts. Against published electron barriers of 13 contacts on GaN and AlN, it was 1.16 eV off (root mean square), though studies of n-type and p-type layers differ by more than that among themselves. Within one study, the difference between two contacts was 1.00 eV off, which is worse than the 0.42 eV of predicting none. AlGaN₂, BN, most compounds and interface energies are unchecked. That comparison came before the search was made to favour stoichiometric faces, and a rerun of most of its cases was still worse than predicting none. The calculated gaps of GaN and AlN are 3.15 and 5.61 eV, against a measured 3.43 (Liu et al., MRS Proceedings) and 6.02 (Physical Review B 82, 075208, 2010). So these values are this method's, and aren't known to be a real contact's.", "properties": {}}, "notes": ["with one cell, the barrier is that of the arrangement found, and another search could give a different one", "on this polar face the barrier is rough, as the potential's slope in the semiconductor's middle is followed in a straight line to the face", "every interface is clean and at 0 K; the search lets the outer 3 to 4 Å of each crystal mix, which for a reactive metal can take up most or all of the contact, as that may be only 11 Å thick", "the search is short and can miss the lowest arrangement, and the barriers have no image lowering or band bending", "the k-mesh is shifted to leave out the zone's centre, so states at a band's very edge aren't sampled; a negative barrier means that the Fermi level lies in the band, and its size is rough", "VASP supplied the band edges' small steps from the k-mesh to the true extrema, and the spin–orbit shift", "in choosing the cells, any more or less N than a stoichiometric face has was priced at whichever end of the semiconductor's range of chemical potentials favours it least", "the search could add or remove outer atoms, so the element that meets the contact needn't be the one that usually ends this face"], "electron_barrier_eV": 2.42, "hole_barrier_eV": 3.19, "hse06_band_gap_eV": 5.61, "interface_energy_J_per_m2": 2.19, "interface_energy_with_no_reservoir_J_per_m2": 2.19, "values_are": "means over the cells", "cells_without_a_result": 0, "barrier_standard_error_eV": 0.27, "barrier_standard_error_is": "from the 0.27 eV by which such a contact's cells usually scatter", "chemical_potentials_against_the_elements_eV": {"Al": -1.63, "N": -1.63, "Ta": -0.08, "Sn": -0.23}, "cells": [{"contact_face": "(210)", "contact_strains_percent": [5.0, 1.6], "area_angstrom2": 66.8, "formula": "Al72N72Sn12Ta36", "electron_barrier_eV": 2.42, "hole_barrier_eV": 3.19, "interface_energy_J_per_m2": 2.19, "rough_electron_barrier_at_the_opposite_face_eV": 2.67, "k_mesh": [6, 2, 1], "largest_force_eV_per_angstrom": 0.096, "relaxation_settled": true, "thickest_mixed_layer_angstrom": 0.0, "contact_atoms": 48, "contact_atoms_over_3.6_angstrom_from_the_semiconductors": 32, "structure_from_the_learned_potential": {"lattice_angstrom": [[0.0, 5.38, 0.0], [-12.424, 0.0, 0.0], [-2.172, -2.308, 36.674]], "species": ["Ta", "Sn", "Ta", "Ta", "Ta", "Ta", "Sn", "Ta", "Ta", "Sn", "Ta", "Ta", "Ta", "Ta", "N", "N", "N", "N", "N", "N", "N", "N", "Al", "Al", "Al", "Al", "Al", "Al", "Al", "Al", "N", "N", "N", "N", "N", "N", "N", "N", "Al", "Al", "Al", "Al", "Al", "Al", "Al", "Al", "N", "N", "N", "N", "N", "N", "N", "N", "Al", "Al", "Al", "Al", "Al", "Al", "Al", "Al", "N", "N", "N", "N", "N", "N", "N", "N", "Al", "Al", "Al", "Al", "Al", "Al", "Al", "Al", "N", "N", "N", "N", "N", "N", "N", "N", "Al", "Al", "Al", "Al", "Al", "Al", "Al", "Al", "N", "N", "N", "N", "N", "N", "N", "N", "Al", "Al", "Al", "Al", "Al", "Al", "Al", "Al", "N", "N", "N", "N", "N", "N", "N", "N", "Al", "Al", "Al", "Al", "Al", "Al", "Al", "Al", "N", "N", "N", "N", "N", "N", "N", "N", "Al", "Al", "Al", "Al", "Al", "Al", "Al", "Al", "N", "N", "N", "N", "N", "N", "N", "N", "Al", "Al", "Al", "Al", "Al", "Al", "Al", "Al", "Sn", "Ta", "Ta", "Sn", "Ta", "Ta", "Ta", "Ta", "Sn", "Ta", "Ta", "Ta", "Ta", "Sn", "Ta", "Ta", "Sn", "Ta", "Ta", "Ta", "Ta", "Sn", "Ta", "Ta", "Sn", "Ta", "Ta", "Ta", "Ta", "Sn", "Ta", "Ta", "Sn", "Ta"], "cartesian_positions_angstrom": [[-6.198, 3.608, -14.636], [-0.042, 2.01, -14.794], [-6.316, 0.921, -14.619], [-9.44, 2.148, -14.558], [-3.053, 2.202, -14.506], [-11.211, 4.713, -14.001], [-3.626, 4.934, -13.398], [-8.898, 5.188, -12.597], [-4.783, 2.31, -12.381], [-7.704, 2.519, -12.348], [-1.279, 3.076, -12.339], [-11.022, 2.298, -12.303], [-0.708, 0.419, -12.296], [-6.189, 5.151, -12.122], [-9.304, 5.351, -10.441], [-4.647, 2.668, -10.31], [-0.073, 0.049, -10.315], [-10.846, 2.671, -10.296], [-1.575, 2.75, -10.305], [-3.098, 0.016, -10.206], [-7.748, 2.643, -10.152], [-6.207, 5.331, -10.12], [-10.892, 4.508, -9.808], [-3.094, 1.769, -9.67], [-9.305, 1.737, -9.672], [-4.579, 4.462, -9.627], [-0.024, 1.835, -9.668], [-7.807, 4.445, -9.622], [-6.184, 1.778, -9.599], [-1.606, 4.53, -9.61], [-10.874, 4.494, -7.879], [-9.331, 1.77, -7.795], [-3.098, 1.812, -7.775], [-0.005, 1.805, -7.802], [-4.652, 4.464, -7.748], [-7.791, 4.477, -7.756], [-6.196, 1.787, -7.736], [-1.539, 4.484, -7.748], [-10.872, 2.706, -7.203], [-12.409, 0.005, -7.185], [-6.213, 5.362, -7.16], [-3.103, 0.009, -7.166], [-7.773, 2.674, -7.165], [-9.342, 5.37, -7.166], [-1.553, 2.695, -7.151], [-4.646, 2.685, -7.134], [-9.329, -0.003, -5.282], [-10.871, 2.698, -5.306], [-6.216, 5.371, -5.274], [-7.771, 2.683, -5.279], [-3.104, 5.382, -5.277], [-4.656, 2.686, -5.258], [0.01, 0.004, -5.293], [-1.548, 2.689, -5.271], [-10.874, 4.482, -4.67], [0.005, 1.796, -4.677], [-7.77, 4.478, -4.675], [-9.324, 1.793, -4.677], [-4.657, 4.483, -4.67], [-6.214, 1.788, -4.672], [-1.549, 4.487, -4.678], [-3.102, 1.791, -4.666], [-10.871, 4.483, -2.781], [0.0, 1.793, -2.781], [-7.765, 4.483, -2.781], [-9.318, 1.793, -2.781], [-4.659, 4.483, -2.781], [-6.212, 1.793, -2.781], [-1.553, 4.483, -2.781], [-3.106, 1.793, -2.781], [-9.318, 0.0, -2.193], [-10.871, 2.69, -2.193], [-6.212, 5.38, -2.193], [-7.765, 2.69, -2.193], [-3.106, 5.38, -2.193], [-4.659, 2.69, -2.193], [0.0, 0.0, -2.193], [-1.553, 2.69, -2.193], [-9.318, 0.0, -0.294], [-10.871, 2.69, -0.294], [-6.212, 5.38, -0.294], [-7.765, 2.69, -0.294], [-3.106, 5.38, -0.294], [-4.659, 2.69, -0.294], [0.0, 0.0, -0.294], [-1.553, 2.69, -0.294], [-10.871, 4.483, 0.294], [0.0, 1.793, 0.294], [-7.765, 4.483, 0.294], [-9.318, 1.793, 0.294], [-4.659, 4.483, 0.294], [-6.212, 1.793, 0.294], [-1.553, 4.483, 0.294], [-3.106, 1.793, 0.294], [-10.871, 4.483, 2.193], [0.0, 1.793, 2.193], [-7.765, 4.483, 2.193], [-9.318, 1.793, 2.193], [-4.659, 4.483, 2.193], [-6.212, 1.793, 2.193], [-1.553, 4.483, 2.193], [-3.106, 1.793, 2.193], [-9.318, 0.0, 2.781], [-10.871, 2.69, 2.781], [-6.212, 5.38, 2.781], [-7.765, 2.69, 2.781], [-3.106, 5.38, 2.781], [-4.659, 2.69, 2.781], [0.0, 0.0, 2.781], [-1.553, 2.69, 2.781], [-9.338, -0.004, 4.689], [-10.88, 2.696, 4.697], [-6.215, 5.383, 4.687], [-7.771, 2.679, 4.705], [-3.089, 5.381, 4.672], [-4.658, 2.684, 4.698], [0.004, 0.006, 4.703], [-1.536, 2.696, 4.689], [-10.886, 4.478, 5.297], [0.003, 1.793, 5.296], [-7.782, 4.489, 5.227], [-9.346, 1.786, 5.26], [-4.641, 4.495, 5.22], [-6.211, 1.79, 5.261], [-1.543, 4.486, 5.276], [-3.078, 1.791, 5.243], [-4.63, 4.51, 7.107], [-7.787, 4.491, 7.121], [-3.06, 1.8, 7.136], [-1.549, 4.493, 7.19], [-9.359, 1.782, 7.177], [-6.208, 1.784, 7.236], [-12.415, 1.788, 7.238], [-10.887, 4.469, 7.247], [-4.587, 2.728, 7.627], [-7.822, 2.71, 7.646], [-6.207, 5.307, 7.657], [-3.093, 0.028, 7.746], [-1.541, 2.711, 7.78], [-9.322, 5.376, 7.757], [-0.023, 5.377, 7.816], [-10.881, 2.679, 7.828], [-4.616, 2.751, 9.505], [-7.78, 2.7, 9.541], [-6.211, 5.312, 9.594], [-3.13, 0.069, 9.658], [-1.542, 2.741, 9.694], [-9.285, 5.366, 9.675], [-0.047, 5.381, 9.78], [-10.851, 2.677, 9.836], [-6.194, 1.779, 9.688], [-3.116, 1.884, 10.275], [-4.631, 4.501, 10.284], [-9.213, 1.78, 10.296], [-7.737, 4.422, 10.293], [-10.879, 4.528, 10.318], [-0.061, 1.794, 10.383], [-1.652, 4.516, 10.424], [-5.539, 2.429, 12.197], [-10.77, 2.655, 12.436], [-12.325, 5.294, 12.734], [-9.292, 5.336, 12.778], [-6.214, 5.122, 12.869], [-3.168, 1.08, 13.108], [-3.208, 3.818, 13.105], [-8.227, 2.629, 13.386], [-0.754, 2.554, 13.939], [-5.812, 2.572, 14.884], [-1.392, 5.226, 15.043], [-10.705, 3.907, 15.046], [-10.742, 1.229, 15.05], [-4.553, 5.231, 15.314], [-7.562, 5.234, 15.143], [-3.212, 2.528, 15.654], [-8.34, 2.547, 16.349], [-0.806, 2.537, 16.909], [-8.967, 5.236, 17.455], [-5.859, 3.878, 17.529], [-5.866, 1.208, 17.524], [-11.966, 5.236, 17.409], [-2.561, 5.222, 17.499], [-10.78, 2.544, 18.017], [-3.351, 2.536, 18.595], [-8.39, 2.561, 19.284], [-4.089, 5.228, 19.728], [-0.848, 3.853, 19.692], [-0.876, 1.177, 19.718], [-7.118, 5.249, 19.802], [-10.209, 5.239, 19.83], [-5.86, 2.542, 20.321], [-10.921, 2.549, 20.988], [-3.432, 2.408, 21.504]]}, "structure_relaxed_in_r2scan": {"lattice_angstrom": [[0.0, 5.38, 0.0], [-12.424, 0.0, 0.0], [-2.272, -2.202, 36.733]], "species": ["Ta", "Sn", "Ta", "Ta", "Ta", "Ta", "Sn", "Ta", "Ta", "Sn", "Ta", "Ta", "Ta", "Ta", "N", "N", "N", "N", "N", "N", "N", "N", "Al", "Al", "Al", "Al", "Al", "Al", "Al", "Al", "N", "N", "N", "N", "N", "N", "N", "N", "Al", "Al", "Al", "Al", "Al", "Al", "Al", "Al", "N", "N", "N", "N", "N", "N", "N", "N", "Al", "Al", "Al", "Al", "Al", "Al", "Al", "Al", "N", "N", "N", "N", "N", "N", "N", "N", "Al", "Al", "Al", "Al", "Al", "Al", "Al", "Al", "N", "N", "N", "N", "N", "N", "N", "N", "Al", "Al", "Al", "Al", "Al", "Al", "Al", "Al", "N", "N", "N", "N", "N", "N", "N", "N", "Al", "Al", "Al", "Al", "Al", "Al", "Al", "Al", "N", "N", "N", "N", "N", "N", "N", "N", "Al", "Al", "Al", "Al", "Al", "Al", "Al", "Al", "N", "N", "N", "N", "N", "N", "N", "N", "Al", "Al", "Al", "Al", "Al", "Al", "Al", "Al", "N", "N", "N", "N", "N", "N", "N", "N", "Al", "Al", "Al", "Al", "Al", "Al", "Al", "Al", "Sn", "Ta", "Ta", "Sn", "Ta", "Ta", "Ta", "Ta", "Sn", "Ta", "Ta", "Ta", "Ta", "Sn", "Ta", "Ta", "Sn", "Ta", "Ta", "Ta", "Ta", "Sn", "Ta", "Ta", "Sn", "Ta", "Ta", "Ta", "Ta", "Sn", "Ta", "Ta", "Sn", "Ta"], "cartesian_positions_angstrom": [[-6.13, 3.46, -14.647], [-0.031, 1.924, -14.729], [-6.272, 0.767, -14.675], [-9.427, 1.994, -14.468], [-3.038, 2.064, -14.51], [-11.202, 4.632, -13.934], [-3.648, 4.808, -13.469], [-8.812, 5.112, -12.642], [-4.736, 2.128, -12.357], [-7.581, 2.391, -12.326], [-1.306, 3.068, -12.358], [-11.033, 2.231, -12.267], [-0.776, 0.378, -12.249], [-6.175, 5.179, -12.061], [-9.308, 5.357, -10.431], [-4.643, 2.68, -10.288], [-0.073, 0.052, -10.29], [-10.85, 2.659, -10.268], [-1.566, 2.755, -10.292], [-3.084, 0.036, -10.123], [-7.765, 2.655, -10.088], [-6.21, 5.322, -10.063], [-10.885, 4.505, -9.819], [-3.088, 1.796, -9.66], [-9.303, 1.732, -9.667], [-4.572, 4.461, -9.619], [-0.033, 1.835, -9.657], [-7.826, 4.448, -9.63], [-6.187, 1.787, -9.62], [-1.594, 4.521, -9.603], [-10.872, 4.49, -7.856], [-9.337, 1.764, -7.768], [-3.096, 1.822, -7.746], [-0.009, 1.802, -7.774], [-4.652, 4.466, -7.723], [-7.796, 4.481, -7.737], [-6.193, 1.792, -7.722], [-1.532, 4.481, -7.723], [-10.872, 2.704, -7.207], [-12.403, 0.002, -7.186], [-6.217, 5.367, -7.175], [-3.101, 0.013, -7.18], [-7.773, 2.674, -7.184], [-9.342, 5.367, -7.164], [-1.551, 2.696, -7.144], [-4.65, 2.688, -7.134], [-9.33, -0.005, -5.269], [-10.871, 2.699, -5.295], [-6.215, 5.372, -5.268], [-7.772, 2.683, -5.276], [-3.101, 5.384, -5.27], [-4.658, 2.686, -5.245], [0.01, 0.005, -5.282], [-1.546, 2.689, -5.256], [-10.874, 4.481, -4.676], [0.008, 1.796, -4.683], [-7.768, 4.477, -4.687], [-9.322, 1.792, -4.688], [-4.657, 4.484, -4.682], [-6.217, 1.787, -4.683], [-1.549, 4.488, -4.685], [-3.103, 1.792, -4.674], [-10.871, 4.483, -2.781], [0.0, 1.793, -2.781], [-7.765, 4.483, -2.781], [-9.318, 1.793, -2.781], [-4.659, 4.483, -2.781], [-6.212, 1.793, -2.781], [-1.553, 4.483, -2.781], [-3.106, 1.793, -2.781], [-9.318, 0.0, -2.193], [-10.871, 2.69, -2.193], [-6.212, 5.38, -2.193], [-7.765, 2.69, -2.193], [-3.106, 5.38, -2.193], [-4.659, 2.69, -2.193], [0.0, 0.0, -2.193], [-1.553, 2.69, -2.193], [-9.318, 0.0, -0.294], [-10.871, 2.69, -0.294], [-6.212, 5.38, -0.294], [-7.765, 2.69, -0.294], [-3.106, 5.38, -0.294], [-4.659, 2.69, -0.294], [0.0, 0.0, -0.294], [-1.553, 2.69, -0.294], [-10.871, 4.483, 0.294], [0.0, 1.793, 0.294], [-7.765, 4.483, 0.294], [-9.318, 1.793, 0.294], [-4.659, 4.483, 0.294], [-6.212, 1.793, 0.294], [-1.553, 4.483, 0.294], [-3.106, 1.793, 0.294], [-10.871, 4.483, 2.193], [0.0, 1.793, 2.193], [-7.765, 4.483, 2.193], [-9.318, 1.793, 2.193], [-4.659, 4.483, 2.193], [-6.212, 1.793, 2.193], [-1.553, 4.483, 2.193], [-3.106, 1.793, 2.193], [-9.318, 0.0, 2.781], [-10.871, 2.69, 2.781], [-6.212, 5.38, 2.781], [-7.765, 2.69, 2.781], [-3.106, 5.38, 2.781], [-4.659, 2.69, 2.781], [0.0, 0.0, 2.781], [-1.553, 2.69, 2.781], [-9.333, 0.0, 4.685], [-10.876, 2.695, 4.688], [-6.216, 5.378, 4.676], [-7.773, 2.681, 4.689], [-3.094, 5.381, 4.665], [-4.655, 2.684, 4.68], [0.006, 0.004, 4.697], [-1.538, 2.694, 4.68], [-10.878, 4.476, 5.303], [0.005, 1.796, 5.299], [-7.78, 4.485, 5.245], [-9.341, 1.789, 5.278], [-4.644, 4.49, 5.235], [-6.211, 1.791, 5.259], [-1.548, 4.484, 5.279], [-3.083, 1.791, 5.255], [-4.636, 4.499, 7.112], [-7.785, 4.484, 7.133], [-3.069, 1.799, 7.137], [-1.555, 4.488, 7.175], [-9.349, 1.784, 7.188], [-6.21, 1.787, 7.175], [-12.409, 1.799, 7.216], [-10.88, 4.468, 7.231], [-4.607, 2.712, 7.672], [-7.796, 2.697, 7.695], [-6.206, 5.33, 7.681], [-3.098, 0.022, 7.77], [-1.544, 2.707, 7.803], [-9.32, 5.372, 7.792], [-0.023, 5.381, 7.802], [-10.876, 2.683, 7.857], [-4.613, 2.724, 9.534], [-7.768, 2.677, 9.576], [-6.211, 5.319, 9.576], [-3.126, 0.056, 9.663], [-1.534, 2.733, 9.692], [-9.29, 5.362, 9.7], [-0.044, 5.391, 9.698], [-10.844, 2.686, 9.853], [-6.18, 1.761, 9.862], [-3.094, 1.875, 10.337], [-4.639, 4.49, 10.274], [-9.219, 1.77, 10.328], [-7.73, 4.422, 10.289], [-10.91, 4.556, 10.339], [-0.069, 1.776, 10.384], [-1.619, 4.511, 10.412], [-5.687, 2.464, 12.284], [-10.869, 2.668, 12.431], [-12.344, 5.303, 12.839], [-9.369, 5.335, 12.94], [-6.15, 5.157, 12.967], [-3.256, 1.141, 13.165], [-3.295, 3.83, 13.102], [-8.354, 2.642, 13.517], [-0.785, 2.567, 14.067], [-5.896, 2.57, 14.961], [-1.448, 5.238, 15.12], [-10.712, 3.914, 15.166], [-10.792, 1.217, 15.2], [-4.581, 5.234, 15.384], [-7.606, 5.223, 15.253], [-3.282, 2.547, 15.74], [-8.393, 2.532, 16.45], [-0.881, 2.508, 17.034], [-9.052, 5.22, 17.552], [-5.896, 3.874, 17.6], [-5.904, 1.215, 17.606], [-12.046, 5.218, 17.512], [-2.618, 5.225, 17.577], [-10.849, 2.541, 18.092], [-3.414, 2.543, 18.674], [-8.459, 2.555, 19.387], [-4.148, 5.243, 19.797], [-0.948, 3.862, 19.772], [-0.966, 1.179, 19.811], [-7.178, 5.24, 19.842], [-10.286, 5.243, 19.935], [-5.934, 2.522, 20.33], [-11.014, 2.529, 21.06], [-3.506, 2.422, 21.581]]}}], "run_times": ["structure search with the learned potential PET-MAD (192 atoms): 584 s on 16 vCPUs (Intel Xeon).", "r²SCAN relaxation in our DFT code (192 atoms): 714 s on 16 vCPUs (Intel Xeon).", "r²SCAN single point in our DFT code (192 atoms): 905 s on 16 vCPUs (Intel Xeon)."]}